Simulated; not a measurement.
{"material": "amorphous Ti₀.₉Al₀.₁O₁.₉₅ on Ge", "family": "amorphous insulators on silicon, germanium and other cubic channels", "design": {"channel": "Ge", "host": "Ti", "guest": "Al", "share": 0.1, "nitrogen": 0}, "what": "one cell of amorphous Ti₀.₉Al₀.₁O₁.₉₅", "formula": "Al4Ti32O70", "method": "Quenched from the melt with the learned potential PET-MAD, which also gave the vibrations, and relaxed with its cell in r²SCAN (our DFT code). The gap with vibrations is from one snapshot, so its difference from the gap at rest is noisy. A gap is at Γ. It passes over one filled level for every 20 anions, and up to as many empty ones that are spread over fewer than ten atoms. The number of empty levels that are passed over is 0 in r²SCAN, 0 in HSE06, and in dielectric-dependent PBE0 0 at rest and 3 in the snapshot. So those four gaps may not all end on the same level. With no empty level passed over in each, and the same filled ones, the gaps would be 3.30, 4.50, 4.98 and 4.42 eV. Our DFT code is version 0.2.0, and VASP is version 6.6.1, in our patched build r10. PET-MAD gives forces in two ways, as the gradient of its energy and by a quicker direct prediction, which needn't agree with it. This cell was quenched with the gradient, and the glasses in the method's own check against measurements with the direct forces. The optical permittivity is from r²SCAN in VASP.", "check_against_measurements": {"summary": "This method failed its check, against internal photoemission from one group on 12 channels and photoemission from seven groups on silicon. Between channels, a change in the insulator's conduction edge over the channel's valence edge was 0.68 eV off (root mean square), where 0.5 was allowed and predicting no change gives 0.70. A change of insulator was 0.69 eV off for electrons, against 0.64, and 0.87 for holes, against 0.92. Without silica, both were about twice as far off as predicting no change. Against internal photoemission, the conduction edges of insulators other than silica lay 0.5 eV too low on silicon, on average, and 0.5 eV too high on germanium. Barriers for holes were 0.7 eV too high on average, and Al₂O₃'s and HfO₂'s on silicon 0.9 to 2.3 eV too high. Nine of the alloy channels weren't compared, SiGe among them. The channel's gap, which the barrier for electrons subtracts, is unchecked, as are the density, the permittivity and the bonds.", "properties": {}}, "caveats": ["By our own rule, a cell is partly crystallised if its cations' strongest Bragg peak is over half a perfect crystal's. Glassy ones have 0.15 to 0.4 of it, and some lie between.", "The hybrid's gaps of these glasses can miss those of real films by about 2 eV either way. Silica's is 9.9 eV against a measured 8.9 (Afanas'ev and Stesmans, 2000)."], "quench_ps": 13.8, "partly_crystallised": false, "density_g_cm3": 3.25, "optical_permittivity_zz": 4.526, "gap_ev": {"r2scan": 3.296, "hse06": 4.497, "dielectric_dependent_pbe0": 4.983, "dielectric_dependent_pbe0_with_vibrations": 4.706}, "cations": {"Al": {"anions_around": 4.25, "median_bond_angstrom": 1.785}, "Ti": {"anions_around": 5.281, "median_bond_angstrom": 1.911}}, "largest_force_left_ev_angstrom": 0.043, "structure_from_learned_potential": {"lattice_angstrom": [[11.228, 0.0, 0.0], [0.0, 11.228, 0.0], [0.0, 0.0, 11.228]], "sites_fractional": [["Ti", 0.1916, 0.3157, 0.0905], ["O", 0.1737, 0.0708, 0.8464], ["O", 0.0698, 0.6584, 0.5474], ["Ti", 0.0921, 0.4234, 0.8659], ["O", 0.411, 0.0144, 0.5826], ["O", 0.4909, 0.1925, 0.2402], ["O", 0.4105, 0.644, 0.927], ["Ti", 0.9025, 0.2172, 0.2026], ["O", 0.9401, 0.2431, 0.3669], ["O", 0.4043, 0.7518, 0.4723], ["O", 0.5895, 0.9889, 0.2497], ["O", 0.9833, 0.7587, 0.1616], ["O", 0.2055, 0.8783, 0.4743], ["O", 0.1037, 0.1057, 0.412], ["Ti", 0.0711, 0.8276, 0.5862], ["Al", 0.7331, 0.9398, 0.2638], ["Ti", 0.7416, 0.6916, 0.4573], ["O", 0.8552, 0.0279, 0.3132], ["Ti", 0.2835, 0.1958, 0.8379], ["Ti", 0.5819, 0.4847, 0.7444], ["O", 0.883, 0.4736, 0.5278], ["Ti", 0.4774, 0.0046, 0.9326], ["Ti", 0.8396, 0.7064, 0.1982], ["O", 0.6443, 0.3885, 0.6377], ["O", 0.4655, 0.4142, 0.8388], ["O", 0.845, 0.6177, 0.7753], ["O", 0.7454, 0.1864, 0.1745], ["Ti", 0.8396, 0.7957, 0.7456], ["O", 0.4713, 0.4181, 0.3691], ["O", 0.4256, 0.0383, 0.0803], ["O", 0.0563, 0.9352, 0.9678], ["O", 0.6376, 0.0205, 0.0046], ["Ti", 0.7827, 0.0872, 0.7027], ["Ti", 0.1934, 0.8871, 0.8617], ["O", 0.025, 0.4725, 0.7282], ["Ti", 0.8754, 0.426, 0.3563], ["O", 0.3003, 0.2484, 0.9898], ["O", 0.3246, 0.6624, 0.1312], ["O", 0.5236, 0.493, 0.085], ["Ti", 0.9375, 0.0779, 0.4427], ["Al", 0.4345, 0.0211, 0.238], ["O", 0.2451, 0.622, 0.3569], ["Al", 0.6958, 0.874, 0.9916], ["Ti", 0.1332, 0.2744, 0.3489], ["Ti", 0.3402, 0.8739, 0.581], ["Ti", 0.2002, 0.9847, 0.3421], ["O", 0.3731, 0.2689, 0.6881], ["Ti", 0.8162, 0.5529, 0.9273], ["O", 0.5723, 0.2504, 0.0066], ["O", 0.4497, 0.5259, 0.6422], ["Ti", 0.3633, 0.7246, 0.2969], ["Ti", 0.3974, 0.2783, 0.3482], ["Ti", 0.2552, 0.6148, 0.9785], ["O", 0.8867, 0.3773, 0.1983], ["Ti", 0.9379, 0.5695, 0.6342], ["O", 0.3493, 0.8876, 0.9], ["O", 0.8407, 0.5913, 0.3263], ["O", 0.8547, 0.135, 0.5675], ["O", 0.2352, 0.526, 0.8276], ["O", 0.2687, 0.3317, 0.234], ["O", 0.3164, 0.0918, 0.3212], ["O", 0.8063, 0.8179, 0.8979], ["O", 0.5121, 0.6896, 0.2521], ["O", 0.4251, 0.107, 0.82], ["O", 0.5103, 0.2376, 0.492], ["O", 0.7561, 0.7966, 0.3274], ["O", 0.082, 0.2311, 0.1874], ["O", 0.4199, 0.7749, 0.6902], ["O", 0.2376, 0.4774, 0.5801], ["Ti", 0.5981, 0.395, 0.4734], ["O", 0.6024, 0.6584, 0.7472], ["O", 0.1016, 0.9551, 0.217], ["O", 0.631, 0.7859, 0.5318], ["O", 0.8487, 0.7145, 0.5764], ["O", 0.2085, 0.8712, 0.6928], ["O", 0.1705, 0.4701, 0.0295], ["O", 0.1913, 0.3195, 0.7749], ["O", 0.067, 0.2661, 0.9558], ["O", 0.7853, 0.6239, 0.0729], ["O", 0.3432, 0.8834, 0.2701], ["O", 0.9795, 0.9274, 0.5085], ["O", 0.6805, 0.4619, 0.8924], ["O", 0.5757, 0.897, 0.8403], ["O", 0.9431, 0.4679, 0.942], ["Ti", 0.9848, 0.9214, 0.1131], ["Ti", 0.3187, 0.4338, 0.712], ["O", 0.6304, 0.1419, 0.6972], ["O", 0.8953, 0.1155, 0.8243], ["O", 0.584, 0.7593, 0.0103], ["O", 0.1687, 0.7368, 0.9282], ["Ti", 0.6017, 0.1466, 0.1208], ["O", 0.7731, 0.9308, 0.6842], ["Ti", 0.0142, 0.1116, 0.9283], ["Ti", 0.1589, 0.5433, 0.4594], ["Ti", 0.5172, 0.6815, 0.5741], ["Al", 0.5542, 0.3958, 0.9698], ["O", 0.7935, 0.8792, 0.1256], ["O", 0.2581, 0.2803, 0.4453], ["O", 0.6236, 0.5729, 0.4863], ["O", 0.9991, 0.8242, 0.7352], ["Ti", 0.4925, 0.6457, 0.0933], ["O", 0.9387, 0.0882, 0.0769], ["O", 0.7252, 0.3676, 0.3849], ["Ti", 0.5011, 0.7562, 0.8372], ["Ti", 0.4827, 0.1583, 0.6343], ["O", 0.067, 0.4309, 0.378]]}, "structure_after_r2scan": {"lattice_angstrom": [[11.278, -0.202, -0.03], [-0.202, 11.158, -0.026], [-0.03, -0.026, 11.208]], "sites_fractional": [["Ti", 0.1942, 0.3143, 0.0873], ["O", 0.1597, 0.0678, 0.8354], ["O", 0.07, 0.6617, 0.5496], ["Ti", 0.0934, 0.4192, 0.8627], ["O", 0.4156, 0.0066, 0.5854], ["O", 0.4973, 0.1919, 0.2438], ["O", 0.4071, 0.652, 0.9242], ["Ti", 0.9016, 0.2193, 0.2011], ["O", 0.9398, 0.2448, 0.366], ["O", 0.4042, 0.7476, 0.4702], ["O", 0.59, 0.9847, 0.2549], ["O", 0.9843, 0.7685, 0.1796], ["O", 0.2064, 0.8768, 0.4755], ["O", 0.1071, 0.1119, 0.4109], ["Ti", 0.0728, 0.8311, 0.5876], ["Al", 0.7327, 0.9391, 0.2661], ["Ti", 0.7425, 0.694, 0.461], ["O", 0.8624, 0.0218, 0.3135], ["Ti", 0.2748, 0.1922, 0.8312], ["Ti", 0.5882, 0.483, 0.7421], ["O", 0.8871, 0.4718, 0.53], ["Ti", 0.4653, 0.0034, 0.9331], ["Ti", 0.8417, 0.7057, 0.204], ["O", 0.6532, 0.3869, 0.6387], ["O", 0.4657, 0.4156, 0.8358], ["O", 0.8525, 0.6224, 0.7841], ["O", 0.7467, 0.1751, 0.1778], ["Ti", 0.8423, 0.8002, 0.7479], ["O", 0.4771, 0.4181, 0.3693], ["O", 0.4285, 0.0403, 0.0866], ["O", 0.0502, 0.9346, 0.9735], ["O", 0.6311, 0.0169, 0.0025], ["Ti", 0.7805, 0.0855, 0.6979], ["Ti", 0.1765, 0.8833, 0.8611], ["O", 0.0282, 0.4772, 0.7278], ["Ti", 0.8753, 0.4251, 0.3587], ["O", 0.2984, 0.248, 0.9827], ["O", 0.3215, 0.6654, 0.1279], ["O", 0.5165, 0.4956, 0.0809], ["Ti", 0.9406, 0.081, 0.4434], ["Al", 0.4382, 0.0217, 0.2454], ["O", 0.2408, 0.6234, 0.3535], ["Al", 0.6988, 0.8775, 0.9998], ["Ti", 0.1347, 0.2803, 0.3475], ["Ti", 0.3422, 0.8637, 0.5836], ["Ti", 0.203, 0.9885, 0.3488], ["O", 0.3662, 0.2643, 0.685], ["Ti", 0.8229, 0.5458, 0.9292], ["O", 0.5755, 0.2532, 0.0089], ["O", 0.4585, 0.5148, 0.6352], ["Ti", 0.3599, 0.7264, 0.2913], ["Ti", 0.3987, 0.2779, 0.3469], ["Ti", 0.2515, 0.6165, 0.9742], ["O", 0.8839, 0.3792, 0.1986], ["Ti", 0.9395, 0.5715, 0.6372], ["O", 0.3249, 0.8997, 0.9114], ["O", 0.8427, 0.591, 0.3296], ["O", 0.8548, 0.1382, 0.5653], ["O", 0.2388, 0.5215, 0.8272], ["O", 0.2761, 0.326, 0.2293], ["O", 0.3272, 0.0924, 0.337], ["O", 0.8005, 0.8342, 0.8942], ["O", 0.5089, 0.6945, 0.2478], ["O", 0.4188, 0.1092, 0.8202], ["O", 0.5088, 0.2366, 0.4957], ["O", 0.7544, 0.7945, 0.3282], ["O", 0.0796, 0.2391, 0.1859], ["O", 0.419, 0.7586, 0.6882], ["O", 0.2414, 0.4867, 0.5816], ["Ti", 0.6004, 0.3908, 0.4758], ["O", 0.612, 0.657, 0.7412], ["O", 0.1107, 0.9695, 0.216], ["O", 0.6313, 0.7848, 0.531], ["O", 0.852, 0.7158, 0.5813], ["O", 0.2119, 0.8632, 0.6925], ["O", 0.1711, 0.4678, 0.0288], ["O", 0.1863, 0.3171, 0.7662], ["O", 0.0681, 0.2614, 0.952], ["O", 0.7979, 0.6252, 0.0701], ["O", 0.3409, 0.8856, 0.2718], ["O", 0.9849, 0.9336, 0.5111], ["O", 0.6802, 0.4612, 0.893], ["O", 0.5516, 0.9018, 0.8297], ["O", 0.9448, 0.4571, 0.9399], ["Ti", 0.9857, 0.9295, 0.1225], ["Ti", 0.3209, 0.4298, 0.7099], ["O", 0.6288, 0.1386, 0.6969], ["O", 0.889, 0.1145, 0.8228], ["O", 0.5893, 0.7575, 0.0037], ["O", 0.1556, 0.7278, 0.9252], ["Ti", 0.6, 0.145, 0.1193], ["O", 0.7735, 0.9286, 0.6763], ["Ti", 0.0094, 0.1076, 0.9251], ["Ti", 0.1583, 0.5476, 0.4627], ["Ti", 0.5157, 0.6749, 0.5681], ["Al", 0.5513, 0.3967, 0.9682], ["O", 0.7939, 0.8798, 0.1292], ["O", 0.26, 0.2909, 0.4433], ["O", 0.6277, 0.5711, 0.4848], ["O", 0.0029, 0.8353, 0.7406], ["Ti", 0.4887, 0.6489, 0.0894], ["O", 0.9377, 0.0896, 0.077], ["O", 0.7258, 0.363, 0.3866], ["Ti", 0.5115, 0.7488, 0.8321], ["Ti", 0.481, 0.1543, 0.6379], ["O", 0.0682, 0.433, 0.3778]]}, "run_times": ["r²SCAN and HSE06 on the channel's crystal in our DFT code (8 atoms): 44 s on 16 vCPUs (Intel Xeon).", "melt and quench of the insulator on the channel with PET-MAD, 10 runs (231 atoms): 935 to 1,271 s each on 16 vCPUs (AMD EPYC).", "r²SCAN relaxation of the stack in our DFT code, 10 runs (231 atoms): 268 to 1,085 s each on 16 vCPUs (AMD EPYC, Intel Xeon).", "melt, quench and vibrations of the glass with PET-MAD, on its energy's gradient, 6 runs (106 atoms): 1,972 to 2,192 s each on 4 vCPUs (Intel Xeon).", "r²SCAN relaxation of the glass in our DFT code, 6 runs (106 atoms): 150 to 600 s each on 16 vCPUs (AMD EPYC).", "levels of the glass in our DFT code, once with HSE06 and twice with dielectric-dependent PBE0, 6 runs (106 atoms): 259 to 404 s each on 16 vCPUs (AMD EPYC)."]}